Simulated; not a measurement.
{"formula": "CuBS2", "space_group": "I-42d", "property": "elastic stiffness", "method": {"name": "r²SCAN, from the stresses under strains of about 1% with the atoms relaxed, at 0 K", "program": "dft", "known_error": "In our tests of r²SCAN on semiconductors and insulators without moments, the bulk modulus was typically 6% from the measured one (167 crystals), and the shear modulus 4%, mostly too high (57)."}, "notes": ["The constants are the independent ones, in Voigt's notation, with x along a and y in the plane of a and b.", "The first three moduli are a polycrystal's, as Hill's means of Reuss's and Voigt's bounds, and they give the sound speeds and the Debye temperature. The hydrostatic bulk modulus is a single crystal's, in the limit of zero pressure. The minimum conductivity is Cahill's estimate of what vibrations alone would carry in the same solid fully disordered, at high temperature, and isn't the crystal's.", "An elastically stable crystal can still have unstable vibrations.", "The remaining notes are on the crystal's structure and ground state.", "r²SCAN puts Cu's and Ag's filled d levels too high, so such a compound's gap is typically 0.6 to 1.1 eV too narrow, and can close."], "structure": {"cell": {"a": 4.988, "c": 9.041}, "sites": [["Cu", "4a", 0, 0, 0], ["B", "4b", 0, 0, 0.5], ["S", "8d", 0.303, 0.25, 0.125]], "relaxed_in": "r²SCAN", "starting_structure": "a calculated one from the Materials Project"}, "values": {"bulk_modulus_GPa": 123, "shear_modulus_GPa": 69.4, "young_modulus_GPa": 175, "poisson_ratio": 0.26, "elastically_stable": true, "elastic_constants_GPa": {"C11": 189, "C12": 88.6, "C13": 93.6, "C33": 180, "C44": 87.7, "C66": 96.4}, "density_g_per_cm3": 4.09, "hydrostatic_bulk_modulus_GPa": 123, "bulk_modulus_bounds_GPa": [123, 123], "shear_modulus_bounds_GPa": [65.8, 73.1], "universal_anisotropy_index": 0.56, "bulk_over_shear_modulus": 1.77, "young_moduli_along_x_y_z_GPa": [128, 128, 116], "linear_compressibilities_along_x_y_z_per_TPa": [2.67, 2.67, 2.79], "longitudinal_sound_speed_km_per_s": 7.26, "transverse_sound_speed_km_per_s": 4.12, "mean_sound_speed_km_per_s": 4.58, "debye_temperature_K": 565, "minimum_lattice_thermal_conductivity_W_per_m_K": 1.5}, "ground_state": {"method": "r²SCAN", "program": "dft", "energy_above_hull_meV_per_atom": 0, "magnetic_order": "none"}, "run_times": {"this_property": ["r²SCAN relaxation in a fixed cell for the elastic constants, 2 runs (8 atoms, 200 k-points): 14 s (5 steps) and 28 s (6 steps) on 16 vCPUs.", "r²SCAN relaxation in a fixed cell for the elastic constants, 3 runs (8 atoms, 200 k-points): from 19 s (2 steps) to 33 s (6 steps) on 4 vCPUs (AMD EPYC), summing to 82 s.", "Together these used 17 vCPU-minutes."]}}